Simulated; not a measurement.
{"formula": "BaZn5", "space_group": "Pnma", "property": "orbital make-up of the electronic states", "method": {"name": "r²SCAN, with Löwdin's projections of the states", "program": "our DFT code", "known_error": "In our tests on 61 crystals, our DFT code and VASP agreed within 0.05 eV on a centre and 1 point on a share nine times in ten, but another choice of orbitals often changes a share by 10 to 60% of itself, and typically moves a centre by 0.1 eV, or by 0.3 for an early metal's d and 0.7 for a metal's p."}, "notes": ["Our DFT code projects the states on free atoms' orbitals, made orthogonal by Löwdin's method, and our own script averages over energy, so counts and shares are approximate.", "A shell's centre is the mean energy of the middle 80% of its filled states, over all its element's atoms, and its marks are the means around their 10% and 90% points. Its count includes its share of the bonds, so a formally empty shell has one too.", "In our tests against measurement (in arXiv:1505.05245 and arXiv:2007.11150), r²SCAN put the d states of Zn and Cd 1.6 to 3.2 eV too high.", "Energies are from the Fermi level, and states are counted down to −17 eV. A shell may have gaps between its marks, so its centre is a mean and needn't be a level. Weight in a distant band can pull a mark far out, and the centre too.", "Densities of states are of both spins, and are converged to about 5%, except beside narrow peaks and in dips. Those at the Fermi level are averaged over about 0.1 eV, so beside a steep edge they take in its tail.", "The empty d shell of Ba is projected on for the shares, and not for the counts.", "The d shell of Ba is wide enough to take in part of the neighbours' states, so its weight at the Fermi level can be too high.", "These states are calculated without spin–orbit coupling, which would split Ba 5p."], "caution": "Some of these results are doubtful; see the notes after them.", "values": {"filled_shells": {"Ba 5p": {"electrons_per_atom": 6.0, "centre_eV": -13.79, "lower_mark_eV": -14.1, "upper_mark_eV": -13.5}, "Zn 3d": {"electrons_per_atom": 10.0, "centre_eV": -7.45, "lower_mark_eV": -8.1, "upper_mark_eV": -6.9}}, "states_at_the_fermi_level_per_eV_per_atom": 0.42, "mean_states_per_eV_per_atom_in_ranges_from_the_fermi_level": {"−1.5 to 0 eV": 0.42, "−0.3 to 0 eV": 0.47, "0 to 0.3 eV": 0.31, "0 to 1.5 eV": 0.26}, "shares_at_the_fermi_level_percent": {"Ba 5d": 36, "Zn 3d": 1, "the rest": 62}, "states_at_the_fermi_level_per_eV_per_atom_of_its_element": {"Ba 5d": 0.92, "Zn 3d": 0.007}}, "structure": {"cell": {"a": 13.139, "b": 5.279, "c": 6.786}, "sites": [["Ba", "4c", 0.083, 0.25, 0.1137], ["Zn", "4c", 0.2856, 0.25, 0.4222], ["Zn", "4c", 0.2934, 0.25, 0.8068], ["Zn", "4c", 0.4836, 0.25, 0.9146], ["Zn", "8d", 0.1488, 0.5009, 0.6264]], "relaxed_in": "r²SCAN", "starting_structure": "a guess, made by putting other elements into another crystal's structure, and relaxing or resizing it with learned potentials"}, "ground_state": {"method": "r²SCAN", "program": "our DFT code", "energy_above_hull_meV_per_atom": 0, "magnetic_order": "none"}, "notes_on_the_results": {"notes": ["Within 1.5 eV of the Fermi level the density of states, per eV and atom and averaged over about 0.1 eV, is highest (0.51) at −0.50 eV. It stays above half of that from −1.43 to +0.47 eV. Within 1.5 eV of the Fermi level it is lowest (0.19) at +0.65 eV.", "The rest of the states lies in shells that aren't named, such as most elements' outer s, or in no orbital, as between the atoms. At the Fermi level it is so large that the named shells are a poor description. Most metals' empty p shells aren't projected on, so their neighbours' counts and shares take in part of that weight."]}, "run_times": {"this_property": ["Our DFT code, r²SCAN single point with density of states, 2 runs (24 atoms, 126 k-points, 650-point k-mesh for the density of states): 1.9 to 2.1 min each on 16 vCPUs (Intel Xeon).", "Of these, the runs added for the analysis of the shells (methods run: r²SCAN) used 31 vCPU-minutes.", "Of these, the runs added for the analysis of the Fermi level (methods run: r²SCAN) used 34 vCPU-minutes.", "A calculation may also rest on runs that weren't added for it."]}}